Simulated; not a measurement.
{"formula": "SnP4", "space_group": "P2_1/c", "property": "Bader charges", "method": {"name": "r²SCAN, with Bader's analysis of the density", "program": "our DFT code", "known_error": "In our tests on over 100 crystals, our DFT code's and VASP's mean charges of an element differed by 0.01 e in the median, and by about 0.3 e at most, in perchlorates, where our DFT code's match a calculation with all the electrons."}, "notes": ["Sites are numbered by element in the order of the structure's list, and are given only where an element's atoms differ by 0.05 e or more.", "A Bader charge is not an oxidation state: in a salt it's usually smaller, and in an alloy it also counts how the atoms share the space.", "Our own script averages the atoms' charges, and gives any maximum of the density on a bond between two like atoms of a non-metal or metalloid to those atoms.", "Electrons between the atoms, as in an electride, count as an atom's unless the density has a maximum there.", "The values leave out spin–orbit coupling."], "structure": {"cell": {"a": 5.835, "b": 4.794, "c": 8.042, "beta": 96.37}, "sites": [["Sn", "2a", 0, 0, 0], ["P", "4e", 0.2812, 0.2132, 0.7564], ["P", "4e", 0.4082, 0.6121, 0.0995]], "relaxed_in": "r²SCAN", "starting_structure": "a calculated one from the Alexandria database"}, "values": {"mean_charges_e": {"Sn": 0.84, "P": -0.21}, "charges_of_unlike_sites_e": {"P1": -0.33, "P2": -0.09}, "mean_basin_volumes_Å3": {"Sn": 24.5, "P": 21.8}}, "ground_state": {"method": "r²SCAN", "program": "our DFT code", "energy_above_hull_meV_per_atom": 105, "magnetic_order": "none"}, "run_times": {"this_property": ["Our DFT code, r²SCAN single point with Bader charges (10 atoms, 420 k-points): 9 s on 16 vCPUs (AMD EPYC)."]}}